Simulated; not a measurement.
{"formula": "KNbO3", "space_group": "Pm-3m", "property": "the elastic constants, and the bulk, shear and Young's moduli", "method": {"name": "small strains, starting from the crystal as relaxed in BEEF-vdW", "program": "VASP 6.6.1", "run_in": "BEEF-vdW", "as_run": ["VASP strained the relaxed crystal, in BEEF-vdW."], "in_general": "The cell is strained slightly along each independent direction, its atoms are relaxed, and the elastic constants are read from the stresses, in the ground state's own method and magnetic order. The moduli are Hill's means for a dense polycrystal at 0 K. They say how a perfect crystal gives at first, and nothing of when it yields or breaks. Our DFT code, VASP or ABINIT gives the forces and stresses, and our own scripts fit the constants to them. Outside our DFT code they also relax the atoms, and they correct VASP's stress for its cutoff."}, "notes": ["VASP strained the relaxed crystal, in BEEF-vdW."], "structure": {"cell": {"a": 4.04}, "sites": [["K", "1a", 0, 0, 0], ["Nb", "1b", 0.5, 0.5, 0.5], ["O", "3c", 0, 0.5, 0.5]], "relaxed_in": "BEEF-vdW", "starting_structure": "a calculated one from the Materials Project"}, "values": {"bulk_modulus_in_GPa": 167, "shear_modulus_in_GPa": 112, "Young's_modulus_in_GPa": 275}, "notes_on_the_results": {"notes": ["Elastic constants in GPa (atoms relaxed under strains of about 1%): C₁₁ = 362, C₁₂ = 70.3, C₄₄ = 94.1.", "A polycrystal, by Hill's mean: bulk modulus 167 GPa, shear modulus 112 GPa, Young's modulus 275 GPa, Poisson's ratio 0.23."]}, "run_times": {"this_calculation": ["The learned potential PET-OMat, finite-difference Hessian to precondition DFT's relaxation, 2 runs (5 atoms): 1 s each on 4 vCPUs (AMD EPYC).", "VASP, BEEF-vdW relaxation in a fixed cell for the elastic constants, 2 runs (5 atoms, 7×7×7 k-mesh, 1 step): 23 to 35 s each on 16 vCPUs.", "Together these used 16 vCPU-minutes."]}}